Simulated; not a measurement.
{"formula": "La2Zn4In3Ga", "space_group": "P-4m2", "property": "optical response and colour of a metal", "method": {"name": "r²SCAN", "program": "dft", "known_error": "In our tests on 21 metals, its reflectance near 633 nm missed the measured one by 4 percentage points in the median, but by 19 to 28 in copper, TiN and AuAl₂, and in an earlier test by 38 in VN."}, "notes": ["The spectrum is that of independent particles, without local fields or spin–orbit coupling. The free electrons' damping isn't calculated, but taken as 0.1 eV. The transitions between bands are smeared by 0.1 eV, and their lifetimes, which would smooth peaks and dips, are left out.", "A reflectance is a flat surface's at normal incidence, and the colour is that of its mirror reflection in daylight. They and ε are means over polarisations. The film is free-standing and has that mean ε, and the sunlight is AM1.5G. The sphere is far smaller than the wavelength, and a value for a range is a mean over photon energy.", "r²SCAN misplaces the f levels of La, so the transitions from or to them are unreliable.", "The lowest plasmon is taken as the first energy at which ε₁ rises through zero with an ε₂ under 2, or under 5 if that zero is sharp. The strongest peak of energy loss can lie far higher. Over 8 eV ε₁ often grazes zero, so the plasmon can be many eV wide, and another zero could have counted. Its energy hasn't been tested against measurement."], "values": {"unscreened_plasma_energy_of_free_electrons_eV": 4.73, "least_unscreened_plasma_energy_over_polarisations_eV": 4.12, "polarisation_of_plasmon_and_onset": "across c", "lowest_plasmon_eV": 12.3, "interband_onset_eV": null, "reflectance_percent": {"450 nm": 57, "550 nm": 56, "633 nm": 59, "650 nm": 59}, "permittivity_at_633_nm": {"ε1": -3.1, "ε2": 25}, "interband_ε2": {"0.5 eV": 39, "0.75 eV": 33, "1 eV": 30, "1.25 eV": 27, "1.5 eV": 26, "2 eV": 24, "3 eV": 16, "5 eV": 6.4}, "plasmonic_quality_−ε1/ε2_at_633_nm": 0.12, "colour_CIELAB": {"L*": 80, "a*": 2, "b*": 0, "C*": 2}, "sunlight_absorbed_by_an_opaque_piece_percent": 40, "daylight_through_a_10_nm_film_percent": 20, "width_of_hyperbolic_range_eV": 0.0, "absorption_of_a_small_sphere_in_water_um2_per_um3": {"400 to 700 nm": 13, "700 to 1350 nm": 5.0}, "mean_interband_ε2_from_800_to_2500_nm": 30}, "structure": {"cell": {"a": 4.456, "c": 11.13}, "sites": [["La", "2g", 0, 0.5, 0.2537], ["Zn", "1a", 0, 0, 0], ["Zn", "1b", 0.5, 0.5, 0], ["Zn", "2g", 0, 0.5, 0.6319], ["In", "1c", 0.5, 0.5, 0.5], ["In", "2g", 0, 0.5, 0.8653], ["Ga", "1d", 0, 0, 0.5]], "relaxed_in": "r²SCAN", "starting_structure": "a calculated one from the Alexandria database"}, "ground_state": {"method": "r²SCAN", "program": "dft", "energy_above_hull_meV_per_atom": 54, "magnetic_order": "none"}, "notes_on_the_results": {"notes": ["The free electrons' plasma energy is 4.73 eV (5.0 across c and 4.1 along c). The plasmon is given for light polarised across c, where the crystal conducts best. That polarisation's ε₁ first rises through zero at 1.27 eV, but with an ε₂ of 27 that is too damped to count as a plasmon. The lowest zero that is sharp, or has little loss, is the plasmon at 12.30 eV.", "For light polarised across c, the ε₂ of the transitions between bands is already over 1 at 0.3 eV, the lowest energy that is looked at, so no onset is given. A clear window, in which it stays under 1 just above the plasmon, is looked for only where the plasmon lies under 5 eV.", "At 633 nm, depending on the polarisation, it reflects 61% across c and 55% along c, a contrast of 6 points.", "The absorption of a small sphere of it in water has no strong, clear peak between 0.5 and 5 eV, but rises to 72 μm² per μm³ by 5 eV. The sphere's plasmon needs ε₁ near −3.5 and a small ε₂.", "From 1.28 eV to 1.82 eV, ε₁ is negative for one polarisation and positive for another, and that is the widest of several such stretches. But to count as hyperbolic it has to be larger in size than ε₂ in both, and no such range is 0.05 eV wide. Within that stretch it comes nearest at 1.72 eV, where ε is 2.6 + 29i across c and −2.0 + 23i along c."]}, "run_times": {"this_property": ["r²SCAN single point with independent-particle optics (10 atoms, 256 k-points, 128-point k-mesh for the optics, 149 bands, k·p interpolation between the k-points): 1.7 min on 4 vCPUs (AMD EPYC)."]}}